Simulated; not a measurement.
{"material": "amorphous Sn₃₇Zn₃₄Si₂₉ oxide", "family": "amorphous oxide semiconductors", "design": {"base": "Zn", "second": "Sn", "second_percent": 37, "third": "Si", "third_percent": 29, "fourth": null, "fourth_percent": 0}, "nominal_atomic_percent": {"O": 62.41, "Si": 10.9, "Sn": 13.91, "Zn": 12.78}, "method": "The learned potential PET-MAD-S 1.6 cooled 6 melts of about 101 atoms (starting temperature 3500 to 3900 K) at 78 to 86 K/ps, with its pressure corrected to DFT's, to 45% of their starting temperature, and then to 300 K in a few ps. r²SCAN+rVV10 then relaxed each glass's atoms and volume at 0 K. Springs kept the hot anions from pairing. So fast a quench leaves more disorder than a real glass has, and the composition may really crystallise or unmix. VASP then calculated the cells in r²SCAN+rVV10 at one k-point, without spin. A cell counts as relaxed if no force is over 0.15 eV/Å. A learned potential proposes how the ions follow a strain or a field, and directions in which it slides are pinned. That can leave one cell's modulus a fifth too high. The moduli are Voigt's averages, an upper bound. Neighbours are counted within 1.32 times the cation's usual distance to its three nearest anions, and their means are over the cations. The mean bond length averages each kind of bond's median. The formation energy is from the elements' crystals and molecules, whose runs had their own cutoff and k-meshes, with no correction. The electrons' responses are plain r²SCAN's. ε∞ is from our DFT code, by perturbation theory on a 3×3×3 mesh, with the cells as VASP had relaxed them. The ions' part of κ is VASP's, with Born charges from a finite field at one k-point. The spectrum is VASP's, of independent electrons on a 3×3×3 mesh, with the empty bands raised by HSE06's shift. Tauc's line is fitted where α is 30,000 to 200,000 per cm, and no gap is given where it ends well below the cells' lowest transitions. The index is at 633 nm, from our DFT code's ε∞, with that spectrum's dispersion.", "check_against_measurements": {"summary": "Against measurements on dense films and bulk glasses of oxides and oxynitrides, this method's mean error, and its root-mean-square error in a change, were: density 1% low and 5% (45 cases); Young's modulus 18% low and 21% (29 cases); index 1% high and 3% (34 cases); dielectric constant κ 3% low and 37% (76 cases); Tauc gap 13% low and 23% (31 cases, and 1 with no value). Over amorphous materials of all sorts, they were 1% high and 2% for 50 bond lengths, and 1% high and 13% for 53 coordination numbers. No formation energy or thermal conductivity was compared. Those cases had ε∞ from VASP's finite field at one k-point, so the index and κ with our DFT code's ε∞ haven't been compared with measurements.", "properties": {"density": {"bar": "met", "least_change_taken_as_resolved": "12%"}, "Young's modulus": {"bar": "missed, with an error in a change of 21% (23% among films), against a bar of 11% and 64% for predicting no change", "least_change_taken_as_resolved": "26%"}, "refractive index": {"bar": "missed, with an error in a change of 4.1% among films, against a bar of 3.5% and 19% for predicting no change", "least_change_taken_as_resolved": "7%"}, "dielectric constant κ": {"bar": "missed, with an error in a change of 37% (45% among films), against a bar of 15% and 90% for predicting no change", "least_change_taken_as_resolved": "57%"}, "mean bond length": {"bar": "missed, with an error in a change of 2.7% among films, against a bar of 2% and 22% for predicting no change", "least_change_taken_as_resolved": "4%"}, "mean coordination number": {"bar": "missed, with an error in a change of 13% (15% among films), against a bar of 10% and 69% for predicting no change", "least_change_taken_as_resolved": "17%"}}}, "density_g_per_cm3": {"mean": 4.914, "standard_error": 0.077, "cells": 6}, "youngs_modulus_gpa": {"mean": 92.494, "standard_error": 4.62, "cells": 6}, "refractive_index": {"mean": 1.884, "standard_error": 0.002, "cells": 4}, "static_dielectric_constant": {"mean": 10.228, "standard_error": 0.216, "cells": 4}, "mean_coordination": {"mean": 4.722, "standard_error": 0.065, "cells": 6}, "mean_bond_length_angstrom": {"mean": 1.926, "standard_error": 0.006, "cells": 6}, "formation_energy_ev_per_atom": {"mean": -2.072, "standard_error": 0.008, "cells": 6}, "reuss_lower_bound_on_youngs_modulus_gpa": 87.286, "neighbours": {"O": {"Si": {"number": 0.711, "median_distance_angstrom": 1.632}, "Sn": {"number": 1.239, "median_distance_angstrom": 2.044}, "Zn": {"number": 0.894, "median_distance_angstrom": 1.995}}, "Si": {"O": {"number": 4.061, "median_distance_angstrom": 1.632}}, "Sn": {"O": {"number": 5.56, "median_distance_angstrom": 2.044}}, "Zn": {"O": {"number": 4.377, "median_distance_angstrom": 1.995}}}, "notes_on_the_results": {"remarks": ["HSE06's highest filled and lowest empty levels at Γ, which may be a defect's, lie 3.25, 2.90, 3.08, 2.99 eV apart in the cells. It puts the six levels on each side of the gap 1.21 eV further apart, on average, than r²SCAN does.", "No Tauc gap is given, since the fitted line ends below the cells' lowest transitions.", "The cells' own indices are 1.888, 1.880, 1.882, 1.885, and those cells' mean density is 4.942 g/cm³."]}, "run_times": ["r²SCAN response to a field in our DFT code, 4 runs (101 atoms): 27 to 34 s each on one H100."]}